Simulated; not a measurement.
{"material": "amorphous SiO₂/largely crystalline HfO₂ with an oxide layer of Ta", "family": "dipole layers between amorphous silica and largely crystalline hafnia", "design": {"dopant": "Ta", "codopant": null, "share": 50}, "added_cations_1e14_per_cm2": {"Ta": 7.26}, "method": "Learned potentials made this structure. NEP89 quenched the two films, and PET-MAD relaxed them, and then, with every mass set to 25 u, melted the middle of the stack at 5000 K, held it at 3200 K for 4.5 ps, cooled it to 1400 K in 9 ps and then to 100 K, and relaxed it. r²SCAN at 500 eV (PAW, Γ point, dipole correction) then relaxed it for up to 12 steps, towards 0.12 eV/Å. Atoms tagged 0 stayed where the potentials put them, and those tagged 2 moved as one body. The undoped stacks' and crystalline oxides' values were calculated beforehand in the DFT code, with the same PAW files. A threshold shift is the vacuum step of a blank, which is the same stack with a layer of HfO₂, less this stack's.", "check_against_measurements": "This method missed its check: for six elements, differences between mean shifts were 0.32 V off, where 0.25 was allowed and predicting no change gives 0.44. That supports a large change's direction, and not its size. The other quantities are unchecked.", "limits": "There is no silicon channel, gate metal or fixed charge, and the layer was put at the interface by hand. The potentials have no explicit long-range electrostatics. PET-MAD's energies favour large dipoles more than r²SCAN's do, so it probably exaggerates differences between layers. The slab's free faces can set its gap. The melt's height is fixed by an assumed volume for each oxide, which the added thickness mostly repeats.", "note": "This is one small glass. Its step scatters from glass to glass by 0.6 to 1.2 V, depending on the layer, so only the mean of many is a prediction. A state's shares are as the DFT code divides it among the atoms, and another division would give other shares.", "zero_of_the_shifts": "The blank only adds HfO₂ to HfO₂, which should shift nothing, yet its vacuum step lies 0.26 ± 0.05 V from that of the stack with no layer, for an unknown cause. So the zero of these shifts is unsure by about that much, and those from the blank were mostly more negative than the measured ones. This layer's mean shift is negative from the blank and positive from the stack with no layer, so the calculation doesn't show which way it moves a threshold.", "threshold_shift_of_all_cells_V": {"mean": -0.119, "standard_error": 0.067, "cells": 127, "mean_from_the_stack_with_no_layer": 0.142}, "r2SCAN": {"vacuum_step_hafnia_less_silica_eV": -0.978, "slab_gap_eV": 3.675, "highest_filled_state_shares": {"O": 0.95, "Si": 0.0, "Hf": 0.05, "Ta": 0.0}, "lowest_empty_state_shares": {"O": 0.35, "Si": 0.0, "Hf": 0.02, "Ta": 0.63}, "threshold_shift_V": -0.945, "largest_force_left_eV_per_angstrom": 0.095, "dopants": {"Ta": {"effective_coordination_number": 4.46, "oxygen_bond_angstrom": 1.897, "share_of_its_oxygens_on_Si": 0.15, "share_of_its_oxygens_on_Hf": 0.41}}, "Si_O_Si_bridges": 46, "oxygens_on_one_Si": 4, "O_O_bonds": 0}, "structure_from_the_learned_potentials": {"cell_angstrom": [10.5, 10.5, 30.0], "elements": "O O O O O Si O Si O O O O Si O Si O Si O Si O O O O Si O Si Si Si O Si O O O Si O Si Si O Si Si O O Si O O Si O Si O O O O O O O Si Si O O O O Si O O O O O O Si O O Si O O O O Hf O Hf Hf Hf Hf O O O O O O O Hf O O O O O O Hf O Hf Hf O O O O O O Hf O O O O Hf O Hf O O O Hf O Hf O O O O Hf O O O O O Hf Hf Hf O O Hf Hf O O Hf O Hf Hf Hf Ta Ta Ta O O O O O O O O Ta O Ta O O O O O O O O O O Ta Ta O Ta", "tags": "1110100010101001100111111110100100011111110100100011001110100000010000101121112222212122212111212212111121221121212122222211221222121111121121121111111111111111111111111111", "positions_angstrom": [[4.334, 1.699, 10.613], [2.555, 7.79, 10.097], [5.729, 5.898, 11.517], [7.817, 4.798, 8.129], [0.096, 4.163, 12.229], [1.522, 1.25, 6.378], [5.402, 3.393, 7.872], [4.64, 0.647, 6.509], [6.199, 10.167, 13.086], [2.52, 8.545, 5.558], [4.028, 4.661, 9.903], [1.077, 5.396, 6.859], [4.529, 0.407, 9.63], [9.558, 6.74, 8.09], [8.636, 4.002, 6.973], [9.601, 0.917, 9.551], [2.91, 7.726, 11.684], [3.071, 0.876, 6.264], [10.462, 2.067, 8.732], [4.257, 8.532, 12.125], [1.69, 8.314, 12.592], [7.601, 6.755, 9.876], [4.262, 1.564, 13.36], [9.743, 5.384, 11.601], [10.485, 1.499, 11.988], [0.056, 8.194, 12.407], [5.72, 9.198, 11.866], [1.106, 8.886, 6.276], [8.259, 5.706, 12.222], [4.436, 5.568, 5.877], [0.708, 10.421, 5.815], [0.694, 2.921, 9.912], [4.964, 9.688, 5.876], [10.241, 6.297, 6.671], [1.336, 2.779, 5.773], [7.453, 0.715, 13.15], [4.332, 5.147, 11.409], [8.035, 0.735, 11.64], [3.854, 2.359, 12.035], [9.557, 0.479, 11.134], [3.164, 6.133, 11.958], [9.511, 4.954, 10.065], [2.011, 4.146, 6.405], [10.023, 9.456, 11.507], [1.316, 8.785, 7.902], [4.153, 4.334, 8.357], [2.275, 2.664, 12.0], [5.995, 3.208, 6.348], [0.04, 7.7, 5.893], [4.352, 5.691, 7.498], [10.492, 6.808, 11.564], [6.803, 2.047, 13.787], [7.597, 3.036, 6.242], [9.241, 5.176, 6.004], [3.067, 10.203, 9.482], [0.765, 2.838, 11.523], [7.15, 6.601, 11.422], [9.753, 3.099, 7.714], [6.924, 8.108, 11.927], [5.626, 4.54, 5.483], [3.855, 8.33, 7.797], [4.02, 8.399, 6.167], [4.667, 7.1, 5.431], [5.421, 1.825, 5.744], [1.115, 1.322, 7.923], [5.588, 9.934, 10.415], [2.792, 3.655, 7.758], [5.012, 0.698, 8.094], [2.661, 8.774, 8.819], [3.067, 4.83, 5.363], [4.527, 3.821, 12.287], [8.626, 5.834, 9.059], [10.233, 2.798, 15.851], [2.403, 0.384, 20.771], [2.167, 2.015, 24.636], [2.204, 3.066, 17.26], [3.966, 9.44, 20.481], [3.927, 5.406, 19.214], [7.417, 8.412, 24.209], [2.166, 5.826, 23.113], [0.417, 8.413, 24.211], [0.417, 3.162, 24.211], [7.417, 6.939, 22.821], [7.342, 0.258, 18.96], [0.416, 9.664, 22.626], [1.163, 0.517, 15.348], [0.418, 1.691, 22.821], [5.668, 7.267, 24.635], [0.417, 4.414, 22.628], [5.584, 6.727, 19.319], [9.165, 9.706, 24.582], [4.834, 10.384, 18.707], [2.007, 5.558, 20.959], [5.689, 8.234, 20.84], [9.166, 2.015, 24.634], [9.033, 1.08, 17.269], [3.918, 8.412, 24.212], [7.416, 1.69, 22.82], [5.766, 1.636, 19.43], [5.666, 5.826, 23.113], [8.995, 8.264, 20.313], [3.944, 2.417, 19.138], [5.723, 5.544, 21.007], [5.607, 6.195, 17.217], [2.166, 7.266, 24.637], [9.699, 7.939, 13.769], [5.666, 0.577, 23.11], [9.167, 7.265, 24.636], [2.187, 8.348, 20.815], [3.925, 7.962, 19.064], [3.915, 4.412, 22.63], [0.37, 9.329, 20.48], [7.416, 9.663, 22.625], [2.278, 6.838, 19.394], [3.915, 9.662, 22.627], [0.176, 2.81, 18.719], [2.164, 9.707, 24.585], [2.166, 0.577, 23.111], [0.417, 6.94, 22.822], [9.167, 0.577, 23.11], [5.666, 2.016, 24.635], [5.666, 4.458, 24.587], [5.661, 0.347, 21.022], [0.536, 7.861, 18.997], [7.416, 3.162, 24.211], [3.917, 1.69, 22.822], [9.298, 5.599, 20.875], [3.916, 6.939, 22.825], [7.414, 4.413, 22.628], [2.164, 4.457, 24.588], [7.429, 4.238, 20.515], [9.167, 5.826, 23.112], [7.323, 9.394, 20.493], [9.119, 6.851, 16.933], [2.01, 3.043, 20.618], [1.988, 1.628, 19.108], [3.878, 3.999, 20.568], [9.166, 4.455, 24.584], [9.014, 0.251, 20.988], [9.037, 1.501, 19.279], [5.667, 9.708, 24.584], [0.315, 4.165, 20.5], [9.284, 6.712, 18.985], [3.917, 3.162, 24.212], [2.343, 6.654, 15.625], [5.299, 1.954, 14.993], [0.665, 3.904, 16.998], [0.296, 0.361, 19.249], [6.191, 0.929, 16.353], [6.752, 8.355, 18.522], [7.154, 8.883, 15.884], [1.961, 8.445, 15.422], [4.45, 9.159, 16.346], [7.462, 5.732, 19.105], [9.155, 3.02, 20.763], [5.997, 9.67, 17.262], [8.7, 0.434, 14.155], [5.698, 5.67, 15.536], [2.358, 10.46, 17.877], [9.746, 9.349, 16.053], [4.041, 6.272, 14.807], [0.326, 5.27, 18.64], [2.597, 6.54, 17.353], [5.436, 3.76, 15.518], [7.242, 6.414, 14.867], [1.001, 5.318, 15.615], [5.699, 3.066, 20.874], [7.369, 2.835, 18.974], [9.816, 0.756, 15.668], [2.705, 10.174, 16.144], [3.714, 1.203, 15.756], [8.695, 7.908, 15.479]]}, "structure_after_r2SCAN": {"cell_angstrom": [10.5, 10.5, 30.0], "elements": "O O O O O Si O Si O O O O Si O Si O Si O Si O O O O Si O Si Si Si O Si O O O Si O Si Si O Si Si O O Si O O Si O Si O O O O O O O Si Si O O O O Si O O O O O O Si O O Si O O O O Hf O Hf Hf Hf Hf O O O O O O O Hf O O O O O O Hf O Hf Hf O O O O O O Hf O O O O Hf O Hf O O O Hf O Hf O O O O Hf O O O O O Hf Hf Hf O O Hf Hf O O Hf O Hf Hf Hf Ta Ta Ta O O O O O O O O Ta O Ta O O O O O O O O O O Ta Ta O Ta", "tags": "1110100010101001100111111110100100011111110100100011001110100000010000101121112222212122212111212212111121221121212122222211221222121111121121121111111111111111111111111111", "positions_angstrom": [[4.26, 1.756, 10.553], [2.565, 7.787, 10.085], [5.693, 5.923, 11.468], [7.817, 4.798, 8.129], [0.008, 4.125, 12.241], [1.522, 1.25, 6.378], [5.402, 3.393, 7.872], [4.64, 0.647, 6.509], [6.175, 10.193, 13.064], [2.52, 8.545, 5.558], [3.983, 4.676, 9.894], [1.077, 5.396, 6.859], [4.489, 0.438, 9.618], [9.558, 6.74, 8.09], [8.636, 4.002, 6.973], [9.582, 0.915, 9.509], [2.891, 7.738, 11.674], [3.071, 0.876, 6.264], [10.462, 2.067, 8.732], [4.217, 8.56, 12.135], [1.648, 8.333, 12.538], [7.604, 6.769, 9.864], [4.232, 1.537, 13.277], [9.694, 5.368, 11.606], [10.464, 1.459, 11.953], [0.018, 8.197, 12.338], [5.678, 9.223, 11.859], [1.106, 8.886, 6.276], [8.211, 5.718, 12.205], [4.436, 5.568, 5.877], [0.708, 10.421, 5.815], [0.671, 2.922, 9.917], [4.964, 9.688, 5.876], [10.241, 6.297, 6.671], [1.336, 2.779, 5.773], [7.402, 0.768, 13.071], [4.299, 5.167, 11.393], [7.996, 0.745, 11.564], [3.804, 2.384, 11.998], [9.52, 0.465, 11.082], [3.136, 6.149, 11.953], [9.482, 4.94, 10.067], [2.011, 4.146, 6.405], [9.975, 9.431, 11.409], [1.316, 8.785, 7.902], [4.153, 4.334, 8.357], [2.228, 2.703, 12.011], [5.995, 3.208, 6.348], [0.04, 7.7, 5.893], [4.352, 5.691, 7.498], [10.47, 6.778, 11.55], [6.762, 2.123, 13.651], [7.597, 3.036, 6.242], [9.241, 5.176, 6.004], [3.038, 10.215, 9.466], [0.717, 2.826, 11.528], [7.117, 6.625, 11.399], [9.753, 3.099, 7.714], [6.878, 8.133, 11.889], [5.626, 4.54, 5.483], [3.855, 8.33, 7.797], [4.02, 8.399, 6.167], [4.667, 7.1, 5.431], [5.421, 1.825, 5.744], [1.115, 1.322, 7.923], [5.535, 9.976, 10.421], [2.792, 3.655, 7.758], [5.012, 0.698, 8.094], [2.661, 8.774, 8.819], [3.067, 4.83, 5.363], [4.486, 3.84, 12.268], [8.626, 5.834, 9.059], [10.145, 2.901, 15.72], [2.301, 0.514, 20.615], [2.05, 2.142, 24.486], [2.09, 3.199, 17.13], [3.847, 9.564, 20.336], [3.81, 5.523, 19.06], [7.3, 8.539, 24.058], [2.048, 5.953, 22.963], [0.299, 8.54, 24.061], [0.3, 3.289, 24.061], [7.3, 7.066, 22.67], [7.23, 0.38, 18.792], [0.299, 9.791, 22.476], [1.129, 0.669, 15.197], [0.3, 1.818, 22.671], [5.55, 7.394, 24.485], [0.3, 4.541, 22.478], [5.464, 6.851, 19.184], [9.047, 9.833, 24.432], [4.733, 10.497, 18.582], [1.9, 5.679, 20.812], [5.572, 8.357, 20.701], [9.048, 2.142, 24.484], [8.96, 1.174, 17.128], [3.8, 8.539, 24.062], [7.298, 1.817, 22.67], [5.645, 1.772, 19.283], [5.548, 5.953, 22.963], [8.882, 8.399, 20.191], [3.83, 2.546, 18.993], [5.595, 5.657, 20.856], [5.512, 6.348, 17.089], [2.049, 7.393, 24.487], [9.663, 7.993, 13.694], [5.548, 0.704, 22.96], [9.049, 7.392, 24.486], [2.068, 8.473, 20.668], [3.808, 8.078, 18.931], [3.797, 4.539, 22.48], [0.26, 9.458, 20.334], [7.299, 9.79, 22.475], [2.156, 6.965, 19.246], [3.797, 9.789, 22.477], [0.049, 2.945, 18.566], [2.047, 9.834, 24.435], [2.048, 0.704, 22.961], [0.299, 7.067, 22.672], [9.049, 0.704, 22.96], [5.549, 2.143, 24.485], [5.548, 4.585, 24.437], [5.562, 0.478, 20.873], [0.412, 7.999, 18.862], [7.299, 3.289, 24.061], [3.799, 1.817, 22.672], [9.191, 5.729, 20.734], [3.799, 7.066, 22.674], [7.297, 4.54, 22.478], [2.046, 4.584, 24.438], [7.311, 4.354, 20.371], [9.049, 5.953, 22.962], [7.201, 9.523, 20.355], [9.008, 6.944, 16.827], [1.892, 3.165, 20.461], [1.874, 1.768, 18.95], [3.764, 4.126, 20.42], [9.048, 4.582, 24.434], [8.89, 0.385, 20.829], [8.929, 1.632, 19.136], [5.55, 9.835, 24.434], [0.206, 4.291, 20.359], [9.169, 6.842, 18.884], [3.799, 3.288, 24.062], [2.267, 6.788, 15.472], [5.267, 2.082, 14.892], [0.55, 4.037, 16.853], [0.197, 0.5, 19.114], [6.146, 1.103, 16.266], [6.668, 8.473, 18.412], [7.146, 9.068, 15.814], [1.953, 8.596, 15.292], [4.428, 9.351, 16.201], [7.349, 5.85, 18.978], [9.046, 3.147, 20.62], [5.962, 9.824, 17.172], [8.648, 0.481, 14.064], [5.636, 5.808, 15.414], [2.27, 10.582, 17.729], [9.752, 9.436, 15.964], [3.966, 6.355, 14.688], [0.235, 5.41, 18.508], [2.496, 6.687, 17.203], [5.447, 3.892, 15.383], [7.142, 6.622, 14.73], [0.92, 5.45, 15.473], [5.587, 3.187, 20.727], [7.26, 2.959, 18.831], [9.781, 0.842, 15.552], [2.674, 10.33, 16.006], [3.662, 1.404, 15.682], [8.636, 8.028, 15.39]]}, "run_times": ["melt and quench of 2 cells with the learned potential PET-MAD, 64 runs (172 atoms): 2,169 to 5,211 s each on 4 vCPUs (AMD EPYC, Intel Xeon).", "r²SCAN relaxation, 128 runs (172 atoms): 123 to 933 s each on 16 vCPUs (AMD EPYC, Intel Xeon).", "HSE06 single point, 4 runs (172 atoms): 501 to 856 s each on 16 vCPUs (AMD EPYC, Intel Xeon)."]}